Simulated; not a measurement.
{"formula": "NbON", "space_group": "P2_1/c", "property": "point defect", "of": {"defect": "interstitial O"}, "method": {"name": "DD-RSH-CAM supercell at one k-point, with the atoms held where r²SCAN left them after a search in PBEsol, and corrected for its size", "program": "VASP 6.6.1, with our DFT code for the band gap and the permittivities, and pydefect 0.10.1 for the correction", "known_error": "This sort of defect wasn't checked systematically, but donors' levels deeper than 0.1 eV were 0.4 eV from measured ones on average, and anion vacancies' 0.2 eV."}, "notes": ["Charges from +4 to −2 were calculated, in a supercell of 96 atoms whose images lie 10.4 Å apart. There, at one mean-value k-point, away from Γ, VASP relaxed 23 defect structures with PBEsol, and then, with r²SCAN, the best at each charge that the defect held. A relaxation stops, often at its first step in the second functional, once it is predicted to gain under 4 meV more in the first or 8 meV in the second, and that gain is counted. One that runs out of steps may have up to 50 meV left. The size correction (after Kumagai and Oba) uses a static permittivity of 22 to 40 by axis.", "The remaining notes are on the crystal's structure and ground state.", "The gap in r²SCAN is typically 20 to 30% too narrow, by our tests."], "caution": "Some of these results are doubtful; see the notes after them.", "structure": {"cell": {"a": 4.982, "b": 5.04, "c": 5.197, "beta": 99.72}, "sites": [["Nb", "4e", 0.2074, 0.0483, 0.2804], ["O", "4e", 0.4394, 0.1782, 0.6503], ["N", "4e", 0.0547, 0.7451, 0.5253]], "relaxed_in": "r²SCAN", "starting_structure": "a measured one from the Crystallography Open Database"}, "values": {"host_band_gap_eV": 2.82, "stable_charges": null, "transition_levels": [{"charges": "+4/+3", "above_valence_band_eV": 0.94, "below_conduction_band_eV": 1.89}, {"charges": "+3/+2", "above_valence_band_eV": 0.97, "below_conduction_band_eV": 1.85}, {"charges": "+2/+1", "above_valence_band_eV": 1.05, "below_conduction_band_eV": 1.77}, {"charges": "+1/-2", "above_valence_band_eV": null, "below_conduction_band_eV": null}]}, "ground_state": {"method": "r²SCAN", "program": "our DFT code", "energy_above_hull_meV_per_atom": 0, "magnetic_order": "none"}, "notes_on_the_results": {"notes": ["VASP then ran DD-RSH-CAM on seven of the defect's structures and on the perfect cell, with the atoms held. Those are the states that were stable in r²SCAN or might become so, and the hybrid hasn't tested any other charge. The valence-band top is the perfect cell's highest level, moved by r²SCAN's step from its k-point to the true top, and the gap of 2.8 eV is DD-RSH-CAM's by our DFT code. DD-RSH-CAM's share of exact exchange falls from 100% at short range to 11% at long range, which is the inverse of the crystal's electronic permittivity, and is half way between at 0.3 Å. Where a band edge is made of d levels whose shell isn't full, DD-RSH-CAM's gap can be far too wide: by 1 to 3 eV in the monoxides from MnO to NiO (Liu et al., 2020, J. Phys.: Condens. Matter 32, 015502). In our tests it is 0.7 eV too wide in TiO₂, whose shell is empty, and in LiCoO₂, whose cobalt has no moment, it is 6.5 eV where HSE06 gives 4.2.", "The study in r²SCAN has these doubts. The closed shell at a charge of 0 came out unstable beside a stable open one, from whose structure it wasn't started. So a lower form or spin of it may have been missed, and its energy and levels aren't settled. The hybrid ran only on its structures, so a level beside a charge of 0 isn't settled here either.", "As the Fermi level rises through the gap, the defect's charge seems to go from +4 to +3, then +2, then +1, then −2. (+4/+3) lies 0.94 eV above the valence-band top and 1.89 eV below the conduction-band bottom. (+3/+2) lies 0.97 eV above the valence-band top and 1.85 eV below the conduction-band bottom. (+2/+1) lies 1.05 eV above the valence-band top and 1.77 eV below the conduction-band bottom. (+1/−2) isn't settled, and came out 2.17 eV above the valence-band top and 0.65 eV below the conduction-band bottom. It takes more than one electron at once (negative U), and there the charge 0 lies 0.46 eV higher and −1 lies 0.78 eV higher.", "Counting from the valence-band top, the study from r²SCAN's energies, in HSE06's gap of 2.8 eV, has (+4/+3) at 0.87 eV; (+3/+2) at 0.92 eV; (+2/+1) at 1.05 eV; (+1/−2) at 2.03 eV. That puts (+4/+3) 1.89 eV, (+3/+2) 1.84 eV, (+2/+1) 1.71 eV and (+1/−2) 0.73 eV below HSE06's conduction-band bottom. Not all of that study's levels are settled.", "At a charge of −2, it has 3 Nb at 2.04 to 2.17 Å, 3 N at 2.16 to 2.47 Å and 2 O at 2.25 to 2.33 Å. At a charge of +1, with one unpaired electron and 50% of the atoms' spin on one N, it has 4 Nb at 2.12 to 2.29 Å and 3 N at 2.24 to 2.57 Å, and one N atom has moved 2.1 Å away from it. At a charge of +2, it has 4 Nb at 2.17 to 2.25 Å, 5 N at 2.18 to 2.64 Å and 1 O at 2.55 Å, and one N atom has moved 2.2 Å away from it. At a charge of +3, with one unpaired electron and 56% of the atoms' spin on two N, it has 4 Nb at 2.14 to 2.27 Å, 3 N at 2.32 to 2.59 Å and 1 O at 2.54 Å, and one N atom has moved 2.3 Å away from it. At a charge of +4, it has 4 Nb at 2.10 to 2.32 Å, 1 N at 2.37 Å and 1 O at 2.53 Å, and one N atom has moved 2.4 Å away from it.", "At a charge of +4, DD-RSH-CAM leaves a force of 2.4 eV/Å, net of any in the perfect cell, on an atom, so that state might gain up to some tenths of an eV by relaxing.", "Each charge's spin was chosen at a k-point that splits degenerate levels, and in PBEsol unless another came close there, so a higher one may be the true one. Only its likeliest places were calculated, so a lower one may have been missed. At a charge of +1, +2, +3 and +4 it has pushed one N so far that it may have taken that atom's site, and left that atom as the interstitial. The two may then cost less apart. Only the nearest neighbours are listed, so longer bonds may be left out.", "The charges +3 and +2 are stable by 0.04 eV at most, which is within this method's error, so they may not all be stable."]}, "run_times": {"this_property": ["Our DFT code, r²SCAN DFPT permittivity and Born charges with their ground state (12 atoms, 120 k-points, further k-points of its own for the field's response): 11 s on 16 vCPUs (AMD EPYC).", "Our DFT code, RPA@r²SCAN dielectric matrix at one q-point with its ground state (12 atoms, 4 k-points, 1,154 empty bands, 150 eV screening cutoff): 14 s on 16 vCPUs (AMD EPYC).", "Our DFT code, DD-RSH-CAM single point (12 atoms, 80 k-points): 46 s on 16 vCPUs (AMD EPYC).", "Our DFT code, DD-RSH-CAM's screened stand-in single point with band energies (12 atoms, 80 k-points, bands at 5 k-points): 89 s on 16 vCPUs (AMD EPYC).", "Our DFT code, r²SCAN single point (12 atoms, 80 k-points): 10 s on 4 vCPUs (Intel Xeon Platinum 8488C).", "Our DFT code, HSE06 single point with band energies (12 atoms, 80 k-points, bands at 5 k-points): 65 s on 16 vCPUs (AMD EPYC).", "Our DFT code, r²SCAN single point with band energies (12 atoms, 160 k-points, bands at 4 k-points): 11 s on 4 vCPUs (AMD EPYC).", "Our DFT code, r²SCAN DFPT Γ-point phonons, permittivity and Born charges with their ground state (12 atoms, 120 k-points, further k-points of its own for the field's response): 26 s on 16 vCPUs (AMD EPYC).", "pydefect, finite-size charge corrections, 30 runs: 2 to 3 s each on 4 vCPUs, summing to 69 s.", "Its runs, timed or not, include those on the perfect crystal, and the semilocal search for the defect's structures."]}}